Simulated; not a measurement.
{"formula": "Ba5Se4S", "space_group": "Immm", "property": "point defect", "of": {"defect": "F on Se's site", "site": ["Se", "4j", 0.5, 0, 0.3016]}, "method": {"name": "r²SCAN+rVV10 supercell at one k-point, searched from several starting structures in PBEsol, corrected for its size, and set against HSE06's band edges", "program": "VASP 6.6.1, with our DFT code for the band edges and the permittivity, and pydefect 0.10.1 for the correction"}, "notes": ["Charges from +1 to −1 were calculated, in a supercell of 50 atoms whose images lie 11.4 Å apart. There, at one mean-value k-point, away from Γ, VASP relaxed eleven defect structures with PBEsol, and then, with r²SCAN+rVV10, the best at each charge that the defect held. A relaxation stops, often at its first step in the second functional, once it is predicted to gain under 4 meV more in the first or 8 meV in the second, and that gain is counted. One that runs out of steps may have up to 50 meV left. The size correction (after Kumagai and Oba) uses a static permittivity of 12.1 to 12.5 by axis. Of two sites it is on the one that is lowest at a charge of +1, by 0.05 eV in PBEsol. Its other charges were started only there, and on another site its levels may differ.", "The remaining notes are on the crystal's structure and ground state.", "The gap in r²SCAN+rVV10 is typically 20 to 30% too narrow, by our tests."], "caution": "Some of these results are doubtful; see the notes after them.", "values": {"host_band_gap_eV": 2.84, "stable_charges": [1, 0], "transition_levels": [{"charges": "+1/0", "above_valence_band_eV": 2.8, "below_conduction_band_eV": 0.04, "kind": "shallow donor"}], "formation_energy_with_fermi_level_at_valence_band_top_eV": {"+1": -1.84, "0": 0.96}, "formation_energy_with_fermi_level_in_mid_gap_eV": -0.42, "growth_for_these_energies": {"favours_the_defect": "most", "chemical_potentials_from_elements_at_0_K_eV": {"F": -6.33, "Se": -4.79}, "in_equilibrium_with": ["elemental Ba", "solid BaSe from the Materials Project", "solid BaF₂ from the Materials Project"]}}, "structure": {"cell": {"a": 4.64, "b": 6.57, "c": 23.216}, "sites": [["Ba", "2a", 0, 0, 0], ["Ba", "4i", 0, 0, 0.2007], ["Ba", "4i", 0, 0, 0.4036], ["Se", "4j", 0.5, 0, 0.0996], ["Se", "4j", 0.5, 0, 0.3016], ["S", "2d", 0.5, 0, 0.5]], "relaxed_in": "r²SCAN+rVV10", "starting_structure": "a calculated one from the Alexandria database"}, "ground_state": {"method": "r²SCAN+rVV10", "program": "our DFT code", "energy_above_hull_meV_per_atom": 4, "magnetic_order": "none"}, "notes_on_the_results": {"notes": ["Aligned by the mean electrostatic potential, HSE06's valence-band top lies 0.33 eV below r²SCAN+rVV10's, and its conduction-band bottom 0.27 eV above r²SCAN+rVV10's, whose gap is 2.24 eV with the supercell's settings. Unless it is said below, a deep level stays put while those edges move, so its depth changes by that edge's shift.", "The level (+1/0) is shallow: no deeper state of its electron was found by a search that began in PBEsol, and a hydrogen-like model with a calculated band mass of 0.4 free-electron masses binds it by roughly 0.036 eV.", "At a charge of +1, it has 3 Ba at 2.73 to 2.79 Å, where Se had 6 Ba at 3.29 to 3.31 Å (of which 3 Ba are now 3.91 to 4.06 Å away), and lies 0.9 Å off the site.", "These energies put the crystal 4 meV per atom above its competing phases of other formulas, which is within the functional's error, so it is taken as level with them, which narrows the chemical potentials' range or fixes them.", "At a charge of −1 the extra electrons spread widely from each of the search's usual starting structures that settled in PBEsol, whose conduction band lies too low. So four distorted starting structures were relaxed again at a k-point where that band lies 0.53 eV higher. None gave a settled structure with those electrons localised in the gap. A DX centre isn't ruled out.", "F₂ is taken as no richer than at 1000 K and 1 bar, and all else is at 0 K. With the Fermi level less than 1.84 eV above the valence-band top its energy is below zero, so it would form until it had pushed the Fermi level back.", "Only the nearest neighbours are listed, so longer bonds may be left out. HSE06 often makes so wide a gap too narrow, by a few tenths of an eV or, in the widest, by over 2 eV, so levels may lie further from one edge or both than is given, and one just inside the true gap may be missed. The edges' error also passes into the formation energies of charged states, and of those with a shallow or localised carrier."], "on_the_method": {"known_error": "Twenty donors' levels were 0.15 eV from measured ones on average, but the seven deeper than 0.1 eV were 0.4 off and the worst 1.4; formation energies were 0.5 eV off for Schottky and Frenkel pairs, nearly all in halides, and a like calculation of neutral oxygen vacancies was 0.8 eV off."}}, "run_times": {"this_property": ["Our DFT code, r²SCAN single point, 2 runs (10 atoms): 9 s (25 k-points) and 16 s (120 k-points) on 4 vCPUs (AMD EPYC).", "Our DFT code, r²SCAN single point with band energies, 2 runs (10 atoms, 25 k-points): 10 s (bands at 13 k-points) and 20 s (bands at 59 k-points) on 4 vCPUs (AMD EPYC).", "Our DFT code, HSE06 single point with band energies (10 atoms, 25 k-points, bands at 4 k-points): 1.9 min on 16 vCPUs (Intel Xeon).", "Our DFT code, r²SCAN single point with band energies (10 atoms, 64 k-points, bands at 4 k-points): 31 s on 4 vCPUs (Intel Xeon).", "Our DFT code, r²SCAN DFPT Γ-point phonons, permittivity and Born charges with their ground state (10 atoms, 40 k-points, further k-points of its own for the field's response): 61 s on 16 vCPUs (Intel Xeon).", "pydefect, finite-size charge corrections, 10 runs: 2 to 3 s each on 4 vCPUs (AMD EPYC), summing to 25 s.", "Its runs, timed or not, include those on the perfect crystal, and any on an element, but not those behind its hull of competing phases."]}}